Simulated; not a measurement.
{"formula": "AuTeI", "space_group": "P2_1/c", "property": "large polarons", "method": {"name": "r²SCAN+rVV10, by Fröhlich's model and Feynman's solution of it, from the band masses, the Born charges and the vibrations at Γ, with the response to a field in r²SCAN", "program": "dft", "known_error": "In our tests on six simple semiconductors and halides, the electrons' coupling lay within 20% of the value that follows from measurements in five (listed by Devreese, arXiv:cond-mat/0004497) and was half of it in CuCl (whose measured phonon we took from memory), and holes, edges of d or f bands and compounds of Pb, Bi or Po weren't tested."}, "notes": ["Spin–orbit coupling is left out. Where an edge is made of the levels of Au or Te or I, other than s levels, it can change that carrier's mass severalfold, and the other values change with the mass.", "Masses are in electron masses, at the polar phonons' energy from each band edge, and α is the Fröhlich coupling. The model leaves out short-range forces, which can trap a carrier whatever its α.", "Here k is in the reciprocal vectors of the cell that is given.", "The remaining notes are on the crystal's structure and ground state.", "With spin–orbit coupling a gap in r²SCAN+rVV10 is usually too narrow, so it needn't be nearer the real one than the gap without."], "caution": "Some of these results are doubtful; see the notes after them.", "values": {"electron_frohlich_coupling": null, "electron_polaron_binding_meV": null, "electron_polaron_mass_m_e": null, "hole_frohlich_coupling": null, "hole_polaron_binding_meV": null, "hole_polaron_mass_m_e": null, "mean_longitudinal_polar_phonon_meV": null}, "structure": {"cell": {"a": 7.282, "b": 7.672, "c": 7.309, "beta": 105.5}, "sites": [["Au", "4e", 0.0312, 0.1372, 0.2663], ["Te", "4e", 0.1764, 0.634, 0.9862], ["I", "4e", 0.3214, 0.0899, 0.1063]], "relaxed_in": "r²SCAN+rVV10", "starting_structure": "a measured one from the Crystallography Open Database"}, "ground_state": {"method": "r²SCAN+rVV10", "program": "dft", "energy_above_hull_meV_per_atom": 0, "magnetic_order": "none"}, "notes_on_the_results": {"notes": ["A polar vibration is so soft that the coupling depends on small errors in the forces. The lowest polar one lies at 42 cm⁻¹, and its kinetic energy is 53% Au, 26% I and 21% Te. Adding (2.5 meV)² to the square of each vibration's energy changes the coupling by more than our limit of 8%.", "ε∞ is 11.62 and ε₀ is 15.3, and 1/ε∞ − 1/ε₀, as a mean over directions, is 0.0209. The longitudinal polar modes that screen most lie between 7 and 17 meV. Of all this, only ε∞ counts as a value.", "Electrons, at a point near k = (0, 0.4, 0): the conductivity mass is 0.54, and α uses ⟨√m⟩² = 0.71. Summed over the polar modes, α is 0.67, and with a mean phonon of 10 meV the length √(ħ/2mω) is 23.3 Å. The polaron is bound by 6.6 meV, and its mass is 0.64. With the band's anisotropy, the coupling is taken to add to the polaron's mass as α = 0.94 would in a round band. By direction and band, the masses run from about 0.25 to 3.1 or more, so one mass stands for them only roughly. None of these numbers for the electrons counts as a value, since they rest on that soft vibration, and since in r²SCAN+rVV10 another valley at a point near k = (0.5, 0.1, −0.31), or a flat stretch of the band, lies within 0.05 eV of their edge, and the model leaves that out.", "Holes, at a point near k = (0.17, 0, 0.17): the conductivity mass is 0.99, and α uses ⟨√m⟩² = 1.1. Summed over the polar modes, α is 0.79, and with a mean phonon of 10 meV the length √(ħ/2mω) is 18.5 Å. The polaron is bound by 8.0 meV, and its mass is 1.2. With the band's anisotropy, the coupling is taken to add to the polaron's mass as α = 0.96 would in a round band. By direction and band, the masses run from about 0.65 to 3.3 or more, so one mass stands for them only roughly. At 0.30 Å⁻¹ from this edge the band is still within 0.02 eV of it, where even the heaviest fitted mass would put it 0.11 eV away. So the band is flatter along that way than the model takes it to be, or has another valley there, and these carriers' values are rough. None of these numbers for the holes counts as a value, since they rest on that soft vibration.", "With so narrow a calculated gap, ε∞ and a light band's mass can be far off, and the polarons' values with them.", "The remaining notes are on the crystal's structure and ground state.", "In our tests on compounds of Rh, Ir, Pd, Pt or Au with oxygen or a halogen, so narrow a gap in r²SCAN+rVV10 was typically 45 to 65% narrower than HSE06's, which may itself be too wide."]}, "run_times": {"this_property": ["r²SCAN+rVV10 finite-difference Γ-point phonons with their ground state (12 atoms, 60 k-points): 3.5 min on 16 vCPUs (Intel Xeon).", "r²SCAN DFPT permittivity and Born charges with their ground state (12 atoms, 60 k-points, further k-points of its own for the field's response): 2.4 min on 16 vCPUs (Intel Xeon).", "r²SCAN+rVV10 single point with band energies, 2 runs (12 atoms, 30 k-points): 31 s (bands at 197 k-points) and 71 s (bands at 196 k-points) on 16 vCPUs (Intel Xeon).", "r²SCAN+rVV10 single point with band energies, 4 runs (12 atoms, 30 k-points): from 9 s (bands at 1 k-point) to 14 s (bands at 15 k-points) on 4 vCPUs (AMD EPYC), summing to 46 s.", "Together these used 2.1 vCPU-hours."]}}